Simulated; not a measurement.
{"formula": "Rb2PaUO6", "space_group": "P4/mmm", "property": "effective masses", "method": {"name": "r²SCAN without spin–orbit coupling or phonons, as the bare bands' conductivity masses, averaged over each edge's carriers at 300 K", "program": "The DFT code and BoltzTraP2 26.3.1", "known_error": "We have no test on magnets or on bands as narrow as its holes', whose masses depend strongly on the functional, and whose real carriers often hop as small polarons."}, "notes": ["A carrier's mass is the harmonic mean over directions.", "The distance to the next band is the least at one k-point, among the states within 0.1 eV of the edge.", "The moments are held in their order, which a real crystal may have lost at 300 K. Another order, even of nearly the same energy, can halve or double a heavy mass.", "Values are capped at 50 mₑ. A heavier mass is only rough, and the interpolation's noise can make it far too light.", "In reality an actinide's 5f bands are much changed by spin–orbit coupling and by correlation, which are left out, so the figures for any edge that is made of them are only a rough guide.", "The remaining notes are on the crystal's structure and ground state.", "Few compounds of Pa have been made, so a missing competing phase is likelier than usual.", "A partly filled 5f shell has several states in r²SCAN, and a calculation can end in one that is up to 0.1 eV per atom above the lowest, with another gap and another ranking of the magnetic orders.", "The ground state's moments on uranium are the spins alone, without the orbital moments that spin–orbit coupling brings. The real moments on uranium, and their order, may be quite different, or they may vanish.", "r²SCAN puts the filled 5f levels of uranium too high and the empty ones too low, so the real gap may be much wider than r²SCAN's, as it was by 1.5 to 2 eV in our tests of three dioxides.", "With spin–orbit coupling a gap in r²SCAN is usually too narrow, so it needn't be nearer the real one than the gap without.", "r²SCAN can choose the wrong magnetic order, or give one to a crystal that really has none."], "caution": "Some of these results are doubtful; see the notes after them.", "values": {"electron_mass_mₑ": 2.6, "electron_masses_by_direction_mₑ": {"in the ab plane": 1.7, "along c": "over 50"}, "electron_density_of_states_mass_mₑ": 6.1, "effective_density_of_conduction_states_at_300_K_per_cm3": 3.8e+20, "distance_to_the_next_conduction_band_of_its_spin_eV": 0.0, "hole_mass_mₑ": "over 50", "hole_masses_by_direction_mₑ": {"in the ab plane": "over 50", "along c": "over 50"}, "hole_density_of_states_mass_mₑ": 35, "effective_density_of_valence_states_at_300_K_per_cm3": 5.1e+21, "distance_to_the_next_valence_band_of_its_spin_eV": 1.57}, "structure": {"cell": {"a": 4.358, "c": 8.712}, "sites": [["Rb", "2g", 0, 0, 0.254], ["Pa", "1c", 0.5, 0.5, 0], ["U", "1d", 0.5, 0.5, 0.5], ["O", "2e", 0, 0.5, 0.5], ["O", "2f", 0, 0.5, 0], ["O", "2h", 0.5, 0.5, 0.2525]], "relaxed_in": "r²SCAN", "starting_structure": "a calculated one from the Alexandria database"}, "ground_state": {"method": "r²SCAN", "program": "dft", "energy_above_hull_meV_per_atom": 1, "magnetic_order": "antiferromagnetic"}, "notes_on_the_results": {"notes": ["Electrons: 1.70 mₑ in the ab plane and 420 along c, with a harmonic mean of 2.55. Their density-of-states mass, with all bands and valleys, is 6.15 mₑ. Two bands of one spin meet at the edge, to within 5 meV.", "Holes: 1800 mₑ in the ab plane and 84000 along c, with a harmonic mean of 2700. Their density-of-states mass, with all bands and valleys, is 34.7 mₑ. At the edge's own wavevector, the next band of its spin lies 1.97 eV lower. Among the states within 0.1 eV of the edge, that vertical distance falls to about 1.57 eV.", "The gap of these bands, 1.67 eV, is well under HSE06's, 3.81, so their edges may be other states than the real ones, or have other shapes.", "The magnetic cell is twice as large as the crystal's primitive cell. That folds the bands, so the next band can be the same one, brought from another wavevector."]}, "run_times": {"this_property": ["r²SCAN single point with band energies, 6 runs (20 atoms, 147 k-points, spin-polarised): from 13 s (bands at 2 k-points) to 58 s (bands at 320 k-points) on 16 vCPUs (AMD EPYC), summing to 3.0 min.", "BoltzTraP2, band interpolation and Boltzmann transport (20 atoms, 22 bands, 206 irreducible k-points): 5 s on 4 vCPUs (AMD EPYC).", "Together these used 49 vCPU-minutes."]}}